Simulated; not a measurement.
{"step": "N2O* → N2* + O*", "covered_by": "CO*, 8 in the cell, or 7.8 a nm²", "face": "Ir(111)", "about": "Part of a network of reactions for the thermal atomic layer deposition of Ir on itself. The slab was cut from the crystal at rev-vdW-DF2's lattice (a = 3.859 Å), and is 11.1 Å thick, with its lowest 67% of atoms held. In rev-vdW-DF2's tests of this slab with Cl, CO and an adatom, a finer k-mesh than the energies' moved an energy of adsorption by up to 0.02 eV (1.0%), a wider cell (where the site was the same) by 0.05 eV (2.3%), and more held layers by 0.06 eV (2.9%), where the percentages are of those energies' mean size.", "method": "Plane-wave PAW DFT in our DFT code. rev-vdW-DF2 made the structures and vibrations, from starts that learned potentials proposed, and r²SCAN+rVV10, optB88-vdW and RPBE are single points on those structures. optB88-vdW is close kin to rev-vdW-DF2, so their agreement shows little. RPBE has no dispersion, so it binds large fragments too weakly, to the slab and to each other. A star marks what is adsorbed. Energies are electronic, with no zero-point energy unless they say so. PET-MAD ran with D3 dispersion. The slab is Ir96, with its lowest 64 atoms held, in a cell of 1.03 nm² by 27.5 Å, with a dipole correction. Its k-mesh is 2×2 shifted for structures and 3×3 shifted for energies, which are extrapolated from a Gaussian smearing of 0.2 eV. Each energy had a search for lower electronic states. rev-vdW-DF2's also tested for a magnet, and the other methods have spin only where it found one. In a bond or a structure the slab's atoms are marked (s) and the layer's (l), and z is from the slab's highest atom under the layer alone. Atoms count as bonded within 1.22 times the sum of their covalent radii plus 0.1 Å, and hollows of different stacking aren't told apart. Wavenumbers are with the slab held still, so by the reduced mass the stretch of a bond to one of its atoms is too low, by up to about half where that atom is much the lighter. The layer is held still too, so the stretch of a heavy atom's bond to one of its light atoms can be several times too low. The layer's copies are spectators, and whatever the equation names is added to them. Every structure has that same count, which stay whole on the slab but are arranged anew, and its energy is taken against the layer alone, as its own search arranged it, which needn't be the lowest way. What is added can squeeze the spectators into the rest of a small cell, which can cost more than on a wide face at this coverage. Only a metal atom that is added, bare or in a complex, may bond to spectators, and not if one of its ligands is their like. Any other bond to one counts as another species, and so as another step. Whether such a layer would form, or last at a process's temperature, isn't tested here. Each reactant and product is at its lowest found, in a cell of its own with the whole layer. But N2O* was sought by landing the free molecule, so a lower form may lie behind a barrier. A path may pass through such a form, and the values still count from the given one.", "the_layer_alone_in_rev-vdW-DF2": {"copies_by_their_bonds": {"C to 1 Ir": 8}}, "search": "The learned potential PET-MAD began 18 scans and 40 guesses with the bonds half made, tried tops in 64 further arrangements of the spectators, and refined the lowest. DFT tried 3 of its lowest paths, and a lower one may exist. Moves between sites, of the spectators too, are taken to be faster than the step.", "known_errors": ["Against 15 barriers of small molecules on Ru, Rh, Ir and NiAl, derived from measurements (three are those of functionals that match molecular beams, one of them RPBE), the mean absolute error was 0.41 eV (46% of the mean size) in rev-vdW-DF2, 0.50 (55%) in r²SCAN+rVV10, 0.35 (39%) in optB88-vdW and 0.16 (18%) in RPBE. On average rev-vdW-DF2 put the 7 from the gas 0.56 eV (77%) too low, the 5 splittings on the surface 0.29 eV (31%) too low and the 3 recombinations 0.28 eV (22%) too high. In rev-vdW-DF2, 29 differences between them of over 0.2 eV (0.87 on average) were 58% off, and 86% had the right sign. So rev-vdW-DF2 missed our pass mark (0.2 eV and 25%, with differences under 50% off and 85% right in sign). RPBE met it. Trends between faces are barely tested. No measured case had a halogen, a precursor or a large ligand, or was on Mo or a silicide.", "That check is of clean faces. Among spectators only two values were checked, water's binding among O on Ru and CO's barrier to burning among O on Rh (with 0.44 of a layer, against the measured 0.5), and the mean absolute error was 0.18 eV (20% of the mean size) in rev-vdW-DF2, 0.33 (37%) in r²SCAN+rVV10, 0.18 (21%) in optB88-vdW and 0.27 (30%) in RPBE. These are too few for a pass.", "A lower arrangement may exist. A fragment that is no step's reactant has seldom had such a start.", "Of 161 random states and tops on covered faces, a search twice as long from another seed found one lower by over 0.1 eV for 29 (18%), by 1.12 eV at most, and only a higher one for 25. It found one for 1 of the 2 that had none.", "In 14 random cases with no spin in the narrower cells, VASP's r²SCAN+rVV10 gave the saddles' heights over their two ends within 0.008 eV of this program's on average (1.0% of their mean size), and 0.04 eV at worst."], "outcome": "The top is a saddle that was converged on DFT's forces, with a negative curvature along its mode. DFT relaxations from its two sides gave the structures before and after it. Those could stop at 0.05 eV/Å, so either may be a shelf and no true minimum.", "top_above_the_reactants_eV": {"covered": {"rev-vdW-DF2": 0.01, "r²SCAN+rVV10": 0.04, "optB88-vdW": -0.02, "RPBE": 0.04, "range": "0.06 eV, of values near zero (0.06 eV without RPBE)"}, "clean": {"rev-vdW-DF2": 0.03, "r²SCAN+rVV10": 0.05, "optB88-vdW": 0.02, "RPBE": 0.04}}, "top_above_the_free_molecule_eV": {"covered": {"rev-vdW-DF2": -0.17, "r²SCAN+rVV10": -0.38, "optB88-vdW": -0.22, "RPBE": 1.16, "range": "1.54 eV, 319% of their mean size (0.21 eV without RPBE)", "signs": "differ, but only by RPBE's"}, "clean": {"rev-vdW-DF2": -0.53, "r²SCAN+rVV10": -0.7, "optB88-vdW": -0.57, "RPBE": 0.29}}, "top_above_the_products_eV": {"covered": {"rev-vdW-DF2": 2.05, "r²SCAN+rVV10": 2.21, "optB88-vdW": 2.06, "RPBE": 2.1, "range": "0.16 eV, 8% of their mean size (0.16 eV without RPBE)"}, "clean": {"rev-vdW-DF2": 2.36, "r²SCAN+rVV10": 2.55, "optB88-vdW": 2.38, "RPBE": 2.38}}, "reaction_energy_eV": {"covered": {"rev-vdW-DF2": -2.03, "r²SCAN+rVV10": -2.18, "optB88-vdW": -2.08, "RPBE": -2.06, "range": "0.15 eV, 7% of their mean size (0.15 eV without RPBE)", "signs": "agree"}, "clean": {"rev-vdW-DF2": -2.32, "r²SCAN+rVV10": -2.5, "optB88-vdW": -2.36, "RPBE": -2.34}}, "rise_of_the_top_from_the_clean_face_eV": {"rev-vdW-DF2": 0.36, "r²SCAN+rVV10": 0.31, "optB88-vdW": 0.35, "RPBE": 0.86, "range": "0.55 eV, 117% of their mean size (0.05 eV without RPBE)", "signs": "agree"}, "entrance": "PET-MAD pressed the molecule through the layer onto the slab and lifted it off in several ways, and DFT relaxed only the highest point of the lowest one or two, with the height of its centre held and springs that keep its bonds from stretching far, which can raise it. A point whose layer then moved by over 0.8 Å is passed over, so the easiest way in may be lower. It lay 6.3 Å from the slab, and at -0.07 eV against the free molecule in rev-vdW-DF2. So no clear barrier over the gas was seen, but the potential may hide one further in.", "rates": {"about": "By transition-state theory, at kT/h over the highest in free energy of the top and the two sides, with no tunnelling, diffusion or count of equivalent paths. Where two fragments meet, a constant is per site, and is to be multiplied by both coverages. The adsorbate's atoms vibrate harmonically on a rigid slab, with imaginary modes and those under 50 cm⁻¹ raised to that, which understates the entropy of what is loosely bound. They leave out the layer's own vibrations and the entropy of its arrangements.", "°C": [200, 300, 400], "forward": {"rev-vdW-DF2_zero_point_change_to_the_top_eV": -0.03, "rev-vdW-DF2_prefactor_over_the_top_at_300_°C_per_s": "5.4e+12", "log10_rate_constant_per_s": {"rev-vdW-DF2": [12.9, 12.9, 12.9], "r²SCAN+rVV10": [12.6, 12.7, 12.7], "optB88-vdW": [13.0, 13.1, 13.1], "RPBE": [12.6, 12.7, 12.7], "range": [0.4, 0.4, 0.4], "range_without_RPBE": [0.4, 0.4, 0.4]}}, "backward": {"rev-vdW-DF2_zero_point_change_to_the_top_eV": -0.03, "rev-vdW-DF2_prefactor_over_the_top_at_300_°C_per_s": "3.5e+12", "log10_rate_constant_per_s": {"rev-vdW-DF2": [-8.9, -5.2, -2.5], "r²SCAN+rVV10": [-10.7, -6.6, -3.8], "optB88-vdW": [-9.3, -5.4, -2.6], "RPBE": [-9.4, -5.6, -2.9], "range": [1.8, 1.4, 1.3], "range_without_RPBE": [1.8, 1.4, 1.3]}}, "from_the_gas": {"about": "Of an ideal gas that is trapped at every collision, and then either leaves or takes this step, on 15 sites a nm². It assumes a free way to where the path begins, which may be a ready hole in the layer, so the real chance may be orders of magnitude lower.", "collisions_per_site_and_s_at_10_Pa": [12000.0, 11000.0, 10000.0], "log10_chance_per_collision_if_the_way_in_is_free": {"rev-vdW-DF2": [-2.0, -2.2, -2.4], "r²SCAN+rVV10": [-0.2, -0.5, -0.8], "optB88-vdW": [-1.6, -1.8, -1.9], "RPBE": [-16.0, -13.8, -12.3], "range": [15.8, 13.3, 11.5], "range_without_RPBE": [1.8, 1.7, 1.6]}}}, "in_rev-vdW-DF2": {"apart": {"N2O*": "N to 1 Ir; O to 1 Ir", "N2*": "N to 1 Ir", "O*": "O to 3 Ir"}, "along_the_path": {"before": {"eV_against_the_top_on_the_structures_mesh": -0.07, "parting_N2–O3_Å": 1.34, "bonded": "N to 1 Ir; O to 1 Ir"}, "top": {"eV_against_the_top_on_the_structures_mesh": 0.0, "parting_N2–O3_Å": 1.55, "bonded": "N to 1 Ir; O to 1 Ir"}, "after": {"eV_against_the_top_on_the_structures_mesh": -0.95, "parting_N2–O3_Å": 2.81, "bonded": "N to 1 Ir; O to 1 Ir"}}, "at_the_top": {"bonds_to_the_slab_Å": {"N1–Ir(s)": [2.0], "O3–Ir(s)": [1.96]}, "own_bonds_Å": {"N1–N2": 1.18, "N2–O3": 1.55}, "bader_charge_e": -0.76, "bader_charges_e": {"N1": -0.3, "N2": 0.12, "O3": -0.58}, "work_function_eV": {"the_layer_alone": 6.23, "with_it": 6.41}, "wavenumbers_cm-1": "462i 161 191 221 369 387 486 632 1671", "to_the_nearest_spectators_Å": ["O3–C(l) 2.75", "O3–C(l) 2.79", "N1–C(l) 2.90"], "structure_Å": "N1 0.00 0.00 1.81; N2 -0.47 -0.83 2.50; O3 -1.26 -1.96 1.79; Ir(s) 0.03 0.32 -0.17; Ir(s) -1.32 -2.00 -0.17; C(l) 0.25 -4.25 1.80; C(l) -2.73 -4.33 1.80; C(l) 1.12 2.67 1.80"}}, "notes": ["In RPBE the reactant lies above the free molecule at this structure, so barriers and rates from that state mean little there."], "run_times": ["a search for a fragment's layers with the learned potential PET-MAD (136 atoms): 3,047 s on 16 vCPUs (AMD EPYC).", "anneals by molecular dynamics, and relaxations with a learned potential, and not DFT (112 atoms): 83 s on one shared H100.", "relaxations with a learned potential, and not DFT (112 atoms): 2 s on one shared H100.", "rev-vdW-DF2 relaxation of a slab in our DFT code, 5 runs (112 atoms): 79 to 356 s each on 16 vCPUs (AMD EPYC, Intel Xeon).", "rev-vdW-DF2 single point on a slab in our DFT code, with a search for lower electronic states, 3 runs (112 to 115 atoms): 47 to 728 s each on 16 vCPUs (AMD EPYC, Intel Xeon).", "a search for a fragment's poses with the learned potential PET-MAD (99 atoms): 608 s on 16 vCPUs (AMD EPYC).", "a search for a step's saddles with the learned potential PET-MAD, 2 runs (99 to 115 atoms): 1,178 to 1,724 s each on 16 vCPUs (AMD EPYC, Intel Xeon).", "a search for a fragment's poses among spectators with the learned potential PET-MAD (115 atoms): 1,184 s on 16 vCPUs (Intel Xeon).", "rev-vdW-DF2 search for a saddle and its ends in our DFT code, with the learned potential PET-MAD choosing the steps (115 atoms): 3,155 s on 16 vCPUs (AMD EPYC).", "r²SCAN+rVV10 single point on a slab in our DFT code, with a search for lower electronic states, 2 runs (112 to 115 atoms): 358 to 651 s each on 16 vCPUs (AMD EPYC, Intel Xeon).", "optB88-vdW single point on a slab in our DFT code, with a search for lower electronic states, 2 runs (112 to 115 atoms): 72 to 145 s each on 16 vCPUs (AMD EPYC, Intel Xeon).", "RPBE single point on a slab in our DFT code, with a search for lower electronic states, 2 runs (112 to 115 atoms): 49 to 98 s each on 16 vCPUs (AMD EPYC, Intel Xeon).", "rev-vdW-DF2 force constants of an adsorbate by finite differences in our DFT code (115 atoms): 1,618 s on 16 vCPUs (Intel Xeon)."]}